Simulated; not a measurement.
{"formula": "Cs2CuScBr6", "space_group": "Fm-3m", "property": "orbital make-up of the electronic states", "method": {"name": "r²SCAN+rVV10, with Löwdin's projections of the states", "program": "our DFT code", "known_error": "In our tests on 61 crystals, our DFT code and VASP agreed within 0.05 eV on a centre and 1 point on a share nine times in ten, but another choice of orbitals often changes a share by 10 to 60% of itself, and typically moves a centre by 0.1 eV, or by 0.3 for an early metal's d and 0.7 for a metal's p."}, "notes": ["Our DFT code projects the states on free atoms' orbitals, made orthogonal by Löwdin's method, and our own script averages over energy, so counts and shares are approximate.", "A shell's centre is the mean energy of the middle 80% of its filled states, over all its element's atoms, and its marks are the means around their 10% and 90% points. Its count includes its share of the bonds, so a formally empty shell has one too.", "Energies are from the valence-band top, and states are counted down to −12 eV, or −17 for Cs 5p, Sc 3d and Br 4p. A shell may have gaps between its marks, so its centre is a mean and needn't be a level. Weight in a distant band can pull a mark far out, and the centre too.", "The shares of the highest filled and the lowest empty state are means over any states that are degenerate with them. Those within 0.3 eV can differ, since a flatter band nearby can outweigh that state.", "The rest of the states lies in shells that aren't named, such as most elements' outer s, or in no orbital, as between the atoms. Most metals' empty p shells aren't projected on, so their neighbours' counts and shares take in part of that weight.", "The empty d shell of Cs isn't projected on, so the other atoms' shares take in part of that weight.", "The d shell of Sc is wide enough to take in part of the neighbours' states, so its weight in the filled states can be too high.", "These states are calculated without spin–orbit coupling, which would split Br 4p and Cs 5p.", "The remaining notes are on the crystal's structure and ground state.", "r²SCAN binds monovalent Cu in halides too weakly against divalent Cu and the metal, by 0.3 to 0.5 eV for each Cu atom in our tests against measurement. So it makes the real CuCl, CuBr and CuI unstable, and halides with less Cu too stable.", "r²SCAN+rVV10 puts Cu's and Ag's filled d levels too high, so such a compound's gap is typically 1 to 2 eV too narrow, and can close."], "structure": {"cell": {"a": 10.643}, "sites": [["Cs", "8c", 0.25, 0.25, 0.25], ["Cu", "4a", 0, 0, 0], ["Sc", "4b", 0.5, 0.5, 0.5], ["Br", "24e", 0.2504, 0, 0]], "relaxed_in": "r²SCAN+rVV10", "starting_structure": "a calculated one from the Open Quantum Materials Database"}, "values": {"filled_shells": {"Cs 5p": {"electrons_per_atom": 6.0, "centre_eV": -7.9, "lower_mark_eV": -8.0, "upper_mark_eV": -7.6}, "Cu 3d": {"electrons_per_atom": 9.9, "centre_eV": -0.56, "lower_mark_eV": -2.2, "upper_mark_eV": -0.1}, "Sc 3d": {"electrons_per_atom": 1.6, "centre_eV": null, "lower_mark_eV": null, "upper_mark_eV": -1.1}, "Br 4p": {"electrons_per_atom": 5.6, "centre_eV": -2.93, "lower_mark_eV": -4.4, "upper_mark_eV": -1.7}}, "shares_within_0.3_eV_of_the_valence_band_top_percent": {"Cu 3d": 78, "Br 4p": 15, "Sc 3d": 4, "the rest": 3}, "shares_within_0.3_eV_of_the_conduction_band_bottom_percent": {"Sc 3d": 86, "Br 4p": 9, "the rest": 5}, "shares_of_the_highest_filled_state_percent": {"Cu 3d": 75, "Br 4p": 23, "the rest": 2}, "shares_of_the_lowest_empty_state_percent": {"Sc 3d": 88, "Br 4p": 6, "Cu 3d": 1, "the rest": 5}}, "ground_state": {"method": "r²SCAN+rVV10", "program": "our DFT code", "energy_above_hull_meV_per_atom": 32, "magnetic_order": "none"}, "notes_on_the_results": {"notes": ["Part of Sc 3d lies far down, among the s bands, which pull its lower mark down to −10.4 eV, and can pull its centre too, which comes out at −3.54 eV, so neither is given as a value.", "The highest energy at which Cs 5p holds most of the states is −7.81 eV, and the next band begins 2.00 eV above that."]}, "run_times": {"this_property": ["Our DFT code, r²SCAN+rVV10 single point with density of states (10 atoms, 4×4×4 k-mesh, 9×9×9 k-mesh for the density of states): 12 s on 16 vCPUs (Intel Xeon)."]}}